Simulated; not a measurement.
{"formula": "Ba2GeSb4S10", "space_group": "P4_2/mbc", "property": "Bader charges", "method": {"name": "r²SCAN+rVV10, with Bader's analysis of the density", "program": "our DFT code", "known_error": "In our tests on over 100 crystals, our DFT code's and VASP's mean charges of an element differed by 0.01 e in the median, and by about 0.3 e at most, in perchlorates, where our DFT code's match a calculation with all the electrons."}, "notes": ["Sites are numbered by element in the order of the structure's list, and are given only where an element's atoms differ by 0.05 e or more.", "A Bader charge is not an oxidation state: in a salt it's usually smaller, and in an alloy it also counts how the atoms share the space.", "Our own script averages the atoms' charges, and gives any maximum of the density on a bond between two like atoms of a non-metal or metalloid to those atoms.", "The values leave out spin–orbit coupling.", "The remaining notes are on the crystal's structure and ground state.", "The gap in r²SCAN+rVV10 is typically 20 to 30% too narrow, by our tests."], "values": {"mean_charges_e": {"Ba": 1.54, "Ge": 1.41, "Sb": 1.25, "S": -0.95}, "charges_of_unlike_sites_e": {"Sb1": 1.28, "Sb2": 1.22, "S1": -0.89, "S2": -0.98, "S3": -0.95}, "mean_basin_volumes_Å3": {"Ba": 26.4, "Ge": 12.1, "Sb": 22.4, "S": 28.6}}, "structure": {"cell": {"a": 11.393, "c": 13.569}, "sites": [["Ba", "8g", 0.2334, 0.7334, 0.25], ["Ge", "4b", 0, 0, 0.25], ["Sb", "8h", 0.039, 0.845, 0], ["Sb", "8h", 0.1309, 0.4126, 0], ["S", "8h", 0.2306, 0.7437, 0], ["S", "16i", 0.0192, 0.1531, 0.3492], ["S", "16i", 0.021, 0.3185, 0.1335]], "relaxed_in": "r²SCAN+rVV10", "starting_structure": "a measured one from the Crystallography Open Database"}, "ground_state": {"method": "r²SCAN+rVV10", "program": "our DFT code", "energy_above_hull_meV_per_atom": 0, "magnetic_order": "none"}, "run_times": {"this_property": ["Our DFT code, r²SCAN+rVV10 single point with Bader charges (68 atoms, 36 k-points): 71 s on 16 vCPUs (AMD EPYC)."]}}